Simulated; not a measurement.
{"formula": "CdSeO3", "space_group": "Pnma", "property": "band gap under pressure", "method": {"name": "r²SCAN, from cells of slightly less and more volume with the shape and atoms relaxed, at 0 K", "program": "dft", "known_error": "In our tests of r²SCAN on nine mostly stiff crystals without moments, the gap's dE/d ln V was on average 1.0 eV from the measured one and its dE/dP 7 meV per GPa, though a soft crystal's error per GPa can be many times that."}, "notes": ["The remaining notes are on the crystal's structure and ground state.", "The gap in r²SCAN is typically 20 to 30% too narrow, by our tests."], "structure": {"cell": {"a": 6.325, "b": 8.119, "c": 5.306}, "sites": [["Cd", "4a", 0, 0, 0], ["Se", "4c", 0.0293, 0.25, 0.4831], ["O", "4c", 0.0893, 0.25, 0.7971], ["O", "8d", 0.175, 0.0872, 0.3693]], "relaxed_in": "r²SCAN", "starting_structure": "a measured one from the Crystallography Open Database"}, "values": {"gap_slope_with_pressure_meV_per_GPa": 38.7, "gap_slope_with_log_volume_eV": -3.19, "least_direct_gap_slope_with_log_volume_eV": -3.38, "hydrostatic_bulk_modulus_GPa": 82.4}, "ground_state": {"method": "r²SCAN", "program": "dft", "energy_above_hull_meV_per_atom": 0, "band_gap_eV": 3.79, "magnetic_order": "none"}, "notes_on_the_results": {"notes": ["With 2% less and more volume (steps of 0.02 in ln V), and the shape and atoms relaxed, the pressure changes by +1.73 and −1.57 GPa, which is a bulk modulus of 82.4 GPa. Each 1% of volume changes a by 0.44%, b by 0.46% and c by 0.10%.", "The r²SCAN gap changes by +63 meV when squeezed and by −65 meV when stretched, so dE/d ln V is −3.19 eV and dE/dP is 38.7 meV per GPa.", "The least direct gap changes by +68 meV when squeezed and by −68 meV when stretched, so its dE/d ln V is −3.38 eV and its dE/dP is 41.1 meV per GPa."]}, "run_times": {"this_property": ["r²SCAN relaxation in a fixed cell, 6 runs (20 atoms, 144 k-points): from 13 s (2 steps) to 28 s (6 steps) on 16 vCPUs (AMD EPYC), summing to 2.0 min.", "r²SCAN single point with band energies, 3 runs (20 atoms, 36 k-points, bands at 50 k-points): 10 to 12 s each on 16 vCPUs (AMD EPYC), summing to 32 s.", "Together these used 41 vCPU-minutes."]}}